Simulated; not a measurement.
{"formula": "SnSe", "space_group": "Pnma", "property": "point defect", "of": {"defect": "Mn on Sn's site"}, "method": {"name": "r²SCAN+rVV10 supercell at one k-point, searched from several starting structures in PBEsol, corrected for its size, and set against HSE06's band edges", "program": "VASP 6.6.1, with our DFT code for the band edges and the permittivity, and pydefect 0.10.1 for the correction", "known_error": "Twenty-nine levels of Ti to Cu, nearly all in tetrahedral semiconductors, were 0.2 eV from measured ones on average, but both in gaps of over 3.5 eV were 0.8 too high; formation energies were 0.5 eV off for Schottky and Frenkel pairs, nearly all in halides, and a like calculation of neutral oxygen vacancies was 0.8 eV off."}, "notes": ["Charges from +3 to −1 were calculated, in a supercell of 48 atoms whose images lie 10.0 Å apart. There, at one mean-value k-point, away from Γ, VASP relaxed 26 defect structures with PBEsol, and then, with r²SCAN+rVV10, the best at each charge that the defect held. A relaxation stops, often at its first step in the second functional, once it is predicted to gain under 4 meV more in the first or 8 meV in the second, and that gain is counted. One that runs out of steps may have up to 50 meV left. The size correction (after Kumagai and Oba) uses a static permittivity of 26 to 37 by axis."], "caution": "Some of these results are doubtful; see the notes after them.", "structure": {"cell": {"a": 11.528, "b": 4.121, "c": 4.577}, "sites": [["Sn", "4c", 0.1179, 0.25, 0.1162], ["Se", "4c", 0.3536, 0.25, 0.0145]], "relaxed_in": "r²SCAN+rVV10", "starting_structure": "a calculated one from the Materials Project"}, "values": {"stable_charges": null, "transition_levels": null, "formation_energy_with_fermi_level_at_valence_band_top_eV": null, "formation_energy_with_fermi_level_in_mid_gap_eV": null}, "ground_state": {"method": "r²SCAN+rVV10", "program": "our DFT code", "energy_above_hull_meV_per_atom": 0, "magnetic_order": "none"}, "notes_on_the_results": {"notes": ["The band edges are HSE06's, by our DFT code, 1.0 eV apart. Aligned by the mean electrostatic potential, HSE06's valence-band top lies 0.12 eV below r²SCAN+rVV10's, and its conduction-band bottom 0.06 eV above r²SCAN+rVV10's, whose gap is 0.87 eV with the supercell's settings. These values leave out spin–orbit coupling, which narrows the ground state's gap by 0.03 eV. Unless it is said below, a deep level stays put while those edges move, so its depth changes by that edge's shift.", "The defect's levels aren't settled, since at a charge of +3 the whole cell rearranged. Started from the same rearrangement, the perfect supercell gains nothing that matters in PBEsol, so the rearrangement is the defect's own, and reaches too far for this cell.", "The study goes on without counting those runs of the defect, so none of the numbers below is settled. That leaves no calculated state at a charge of +3, though one there may be stable. It may lie far lower, so any formation energy below may be far too high, and any charge beyond those that were calculated is a guess. The states that are counted give no level in the gap.", "At a charge of 0, with five unpaired electrons and 96% of the atoms' spin on one Mn, it has 4 Se at 2.50 to 2.94 Å, where Sn had 3 Se at 2.77 Å, and lies 0.6 Å off the site.", "Formation energy, not settled: 0.78 eV with the Fermi level in mid-gap (0.78 eV at the valence-band top and 0.78 eV at the conduction-band bottom), under the conditions of growth that favour the defect most, with chemical potentials, counted from the elements at 0 K, of −0.90 eV for Mn and 0.00 eV for Sn, in equilibrium with solid MnSe from the Materials Project.", "At a charge of +3 at least one starting structure didn't settle, or rearranged the whole cell, and is left out. Where Mn has a partly filled d or f shell, its levels are less sure, since r²SCAN misplaces such a shell.", "These further numbers aren't settled. A state at a charge of +3 isn't counted, since the whole cell rearranged. If it is counted, then by r²SCAN+rVV10's own states, at +3, +1, 0 and −1, the uncounted state at a charge of +3 misses being stable by 3.12 eV. A carrier in a wide orbital is counted from its band edge there, and moves with it from r²SCAN to HSE06. The energy of so spread a hole depends on the cell. At its one k-point, the perfect crystal's highest filled level lies 0.09 eV below the valence-band top.", "Places off the site weren't searched at a charge of +3, and so small an ion may lie lower at one. Only the nearest neighbours are listed, so longer bonds may be left out.", "The remaining notes are on the crystal's structure and ground state.", "At its size, the gap in r²SCAN+rVV10 is typically 20 to 40% too narrow, by our tests, and can be under half the real one."]}, "run_times": {"this_property": ["Our DFT code, r²SCAN single point, 2 runs (8 atoms): 13 s (192 k-points) and 19 s (48 k-points) on 4 vCPUs.", "Our DFT code, r²SCAN single point with band energies, 4 runs (8 atoms): from 7 s (96 k-points, bands at 4 k-points) to 11 s (48 k-points, bands at 50 k-points) on 4 vCPUs, summing to 35 s.", "Our DFT code, HSE06 single point with band energies (8 atoms, 72 k-points, bands at 7 k-points): 93 s on 16 vCPUs (AMD EPYC).", "Our DFT code, r²SCAN DFPT Γ-point phonons, permittivity and Born charges with their ground state (8 atoms, 100 k-points, 440-point k-mesh for the density and further k-points of its own for the field's response): 1.7 min on 16 vCPUs (AMD EPYC).", "pydefect, finite-size charge corrections, 24 runs: 2 to 3 s each on 4 vCPUs, summing to 51 s.", "Its runs, timed or not, include those on the perfect crystal, and any on an element, but not those behind its hull of competing phases."]}}